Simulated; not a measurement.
{"formula": "C28H10F10", "space_group": "P-1", "property": "electric field gradients and quadrupole couplings", "method": {"name": "r²SCAN+rVV10", "program": "dft", "known_error": "In our tests on 74 crystals, 83 quadrupole couplings of various elements lay typically 10% from the measured ones, and within 25% four times in five, though small ones can be far off."}, "notes": ["The gradients are for atoms at rest. Vzz is the tensor's principal value of largest size. A coupling is the size of eQVzz/h, for the isotope's tabulated quadrupole moment Q (Stone, IAEA, INDC(NDS)-0833, 2021). A site's number counts its element's sites in the structure's order.", "Our tests had no ²H. Where water or a CH₃, NH₃ or NH₄ group turns, a measured coupling is an average, and can be far smaller.", "The remaining notes are on the crystal's structure and ground state.", "In a crystal of molecules, the gap in r²SCAN+rVV10 was typically 35 to 45% narrower than by G₀W₀ in our tests."], "caution": "Some of these results are doubtful; see the notes after them.", "structure": {"cell": {"a": 5.948, "b": 7.314, "c": 12.441, "alpha": 85.68, "beta": 84.62, "gamma": 85.02}, "sites": [["C", "2i", 0.0226, 0.0127, 0.0451], ["C", "2i", 0.0221, 0.5129, 0.0453], ["C", "2i", 0.0598, 0.3722, 0.6676], ["C", "2i", 0.0564, 0.854, 0.6711], ["C", "2i", 0.0686, 0.0385, 0.1511], ["C", "2i", 0.0688, 0.5373, 0.1523], ["C", "2i", 0.0946, 0.8744, 0.7771], ["C", "2i", 0.1021, 0.388, 0.774], ["C", "2i", 0.1507, 0.0812, 0.3659], ["C", "2i", 0.1528, 0.5711, 0.3671], ["C", "2i", 0.2757, 0.9743, 0.191], ["C", "2i", 0.2837, 0.4829, 0.1875], ["C", "2i", 0.316, 0.9938, 0.2971], ["C", "2i", 0.324, 0.4995, 0.2942], ["H", "2i", 0.1932, 0.3157, 0.6113], ["H", "2i", 0.1847, 0.5836, 0.4505], ["H", "2i", 0.2666, 0.3434, 0.8016], ["H", "2i", 0.4162, 0.4271, 0.1305], ["H", "2i", 0.4896, 0.4551, 0.3208], ["F", "2i", 0.2163, 0.7724, 0.6045], ["F", "2i", 0.1914, 0.1038, 0.4671], ["F", "2i", 0.2931, 0.8088, 0.8114], ["F", "2i", 0.4375, 0.8917, 0.1264], ["F", "2i", 0.4877, 0.0716, 0.6657]], "relaxed_in": "r²SCAN+rVV10", "starting_structure": "a measured one from the Crystallography Open Database"}, "values": {"sites": {"C1": {"Vzz_1e21_V_per_m2": -1.73, "asymmetry": 0.05}, "C2": {"Vzz_1e21_V_per_m2": -2.17, "asymmetry": 0.09}, "C3": {"Vzz_1e21_V_per_m2": 3.04, "asymmetry": 0.1}, "C4": {"Vzz_1e21_V_per_m2": 4.29, "asymmetry": 0.37}, "C5": {"Vzz_1e21_V_per_m2": -0.68, "asymmetry": 0.27}, "C6": {"Vzz_1e21_V_per_m2": 2.13, "asymmetry": 0.87}, "C7": {"Vzz_1e21_V_per_m2": 3.98, "asymmetry": 0.61}, "C8": {"Vzz_1e21_V_per_m2": 2.88, "asymmetry": 0.21}, "C9": {"Vzz_1e21_V_per_m2": 4.1, "asymmetry": 0.53}, "C10": {"Vzz_1e21_V_per_m2": 2.99, "asymmetry": 0.12}, "C11": {"Vzz_1e21_V_per_m2": 3.84, "asymmetry": 0.64}, "C12": {"Vzz_1e21_V_per_m2": 2.84, "asymmetry": 0.21}, "C13": {"Vzz_1e21_V_per_m2": 4.28, "asymmetry": 0.37}, "C14": {"Vzz_1e21_V_per_m2": 3.04, "asymmetry": 0.09}, "H1": {"Vzz_1e21_V_per_m2": 2.89, "asymmetry": 0.05, "Vzz_axis": "towards a neighbouring C", "isotope": "2H", "quadrupole_coupling_size_MHz": 0.2, "highest_NQR_line_MHz": 0.153}, "H2": {"Vzz_1e21_V_per_m2": 2.88, "asymmetry": 0.06, "Vzz_axis": "towards a neighbouring C", "isotope": "2H", "quadrupole_coupling_size_MHz": 0.199, "highest_NQR_line_MHz": 0.152}, "H3": {"Vzz_1e21_V_per_m2": 2.86, "asymmetry": 0.06, "Vzz_axis": "towards a neighbouring C", "isotope": "2H", "quadrupole_coupling_size_MHz": 0.198, "highest_NQR_line_MHz": 0.151}, "H4": {"Vzz_1e21_V_per_m2": 2.87, "asymmetry": 0.06, "Vzz_axis": "towards a neighbouring C", "isotope": "2H", "quadrupole_coupling_size_MHz": 0.198, "highest_NQR_line_MHz": 0.152}, "H5": {"Vzz_1e21_V_per_m2": 2.87, "asymmetry": 0.06, "Vzz_axis": "towards a neighbouring C", "isotope": "2H", "quadrupole_coupling_size_MHz": 0.199, "highest_NQR_line_MHz": 0.152}, "F1": {"Vzz_1e21_V_per_m2": 29.2, "asymmetry": 0.1}, "F2": {"Vzz_1e21_V_per_m2": 28.9, "asymmetry": 0.15}, "F3": {"Vzz_1e21_V_per_m2": 28.6, "asymmetry": 0.16}, "F4": {"Vzz_1e21_V_per_m2": 28.8, "asymmetry": 0.15}, "F5": {"Vzz_1e21_V_per_m2": 29.1, "asymmetry": 0.12}}}, "ground_state": {"method": "r²SCAN+rVV10", "program": "dft", "energy_above_hull_meV_per_atom": 416, "magnetic_order": "none"}, "notes_on_the_results": {"notes": ["Where the asymmetry is near 1, Vzz's sign and axis say little.", "The remaining notes are on the crystal's structure and ground state.", "Its volume ends 6% smaller than in the measured structure from which it began. The calculation leaves out thermal and zero-point expansion."]}, "run_times": {"this_property": ["r²SCAN+rVV10 single point with electric field gradients (48 atoms, 80 k-points): 21 s on 16 vCPUs (AMD EPYC)."]}}